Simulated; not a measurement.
{"formula": "Mg2Ag2Ga3", "space_group": "C2/m", "property": "optical response and colour of a metal", "method": {"name": "r²SCAN", "program": "dft", "known_error": "In our tests on 21 metals, its reflectance near 633 nm missed the measured one by 4 percentage points in the median, but by 19 to 28 in copper, TiN and AuAl₂, and in an earlier test by 38 in VN."}, "notes": ["The spectrum is that of independent particles, without local fields or spin–orbit coupling. The free electrons' damping isn't calculated, but taken as 0.1 eV. The transitions between bands are smeared by 0.1 eV, and their lifetimes, which would smooth peaks and dips, are left out.", "A reflectance is a flat surface's at normal incidence, and the colour is that of its mirror reflection in daylight. They and ε are means over polarisations. The film is free-standing and has that mean ε, and the sunlight is AM1.5G. The sphere is far smaller than the wavelength, and a value for a range is a mean over photon energy.", "r²SCAN puts the filled d bands of Ag too high, so any transitions from them begin too low, in a true metal by some tenths of an eV.", "The lowest plasmon is taken as the first energy at which ε₁ rises through zero with an ε₂ under 2, or under 5 if that zero is sharp. The strongest peak of energy loss can lie far higher. Over 8 eV ε₁ often grazes zero, so the plasmon can be many eV wide, and another zero could have counted. Its energy hasn't been tested against measurement."], "values": {"unscreened_plasma_energy_of_free_electrons_eV": 6.64, "least_unscreened_plasma_energy_over_polarisations_eV": 6.34, "polarisation_of_plasmon_and_onset": "none, as they are those of the mean ε", "lowest_plasmon_eV": 12.08, "interband_onset_eV": null, "reflectance_percent": {"450 nm": 74, "550 nm": 72, "633 nm": 72, "650 nm": 72}, "permittivity_at_633_nm": {"ε1": -18, "ε2": 27}, "interband_ε2": {"0.5 eV": 68, "0.75 eV": 57, "1 eV": 47, "1.25 eV": 33, "1.5 eV": 32, "2 eV": 25, "3 eV": 13, "5 eV": 2.5}, "plasmonic_quality_−ε1/ε2_at_633_nm": 0.68, "colour_CIELAB": {"L*": 88, "a*": 1, "b*": -1, "C*": 1}, "sunlight_absorbed_by_an_opaque_piece_percent": 26, "daylight_through_a_10_nm_film_percent": 16, "width_of_hyperbolic_range_eV": 0.0, "absorption_of_a_small_sphere_in_water_um2_per_um3": {"400 to 700 nm": 9.6, "700 to 1350 nm": 3.3}, "mean_interband_ε2_from_800_to_2500_nm": 46}, "structure": {"cell": {"a": 9.814, "b": 4.325, "c": 6.658, "beta": 114.16}, "sites": [["Mg", "4i", 0.3456, 0, 0.2204], ["Ag", "4i", 0.3631, 0, 0.7934], ["Ga", "2a", 0, 0, 0], ["Ga", "4i", 0.1107, 0, 0.4454]], "relaxed_in": "r²SCAN", "starting_structure": "a calculated one from the Alexandria database"}, "ground_state": {"method": "r²SCAN", "program": "dft", "energy_above_hull_meV_per_atom": 60, "magnetic_order": "none"}, "notes_on_the_results": {"notes": ["The free electrons' plasma energy is 6.64 eV (6.9 at 28° from c, 6.7 along b and 6.3 at 52° from a). With the transitions between bands, the lowest plasmon lies at 12.08 eV, where the mean ε₁ rises through zero and ε₂, with the free electrons' part, is 0.77.", "The mean ε₂ of the transitions between bands is already over 1 at 0.3 eV, the lowest energy that is looked at, so no onset is given. A clear window, in which it stays under 1 just above the plasmon, is looked for only where the plasmon lies under 5 eV.", "At 633 nm, by axis, ε is −27 + 26i at 7° from c, −20 + 31i nearly perpendicular to the bc plane and −8.0 + 24i along b. Depending on the polarisation, the reflectance runs from 63 to 79%, a contrast of 15 points by the unrounded values.", "The absorption of a small sphere of it in water has no strong, clear peak between 0.5 and 5 eV, but rises to 164 μm² per μm³ by 5 eV. The sphere's plasmon needs ε₁ near −3.5 and a small ε₂."]}, "run_times": {"this_property": ["r²SCAN single point with independent-particle optics (7 atoms, 480 k-points, 240-point k-mesh for the optics, 89 bands, k·p interpolation between the k-points): 87 s on 4 vCPUs (AMD EPYC)."]}}